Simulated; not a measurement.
{"formula": "Hf4PdN2", "space_group": "Cmcm", "property": "electric field gradients and quadrupole couplings", "method": {"name": "r²SCAN", "program": "dft", "known_error": "In our tests on 74 crystals, 83 quadrupole couplings of various elements lay typically 10% from the measured ones, and within 25% four times in five, though small ones can be far off."}, "notes": ["The gradients are for atoms at rest. Vzz is the tensor's principal value of largest size. A coupling is the size of eQVzz/h, for the isotope's tabulated quadrupole moment Q (Stone, IAEA, INDC(NDS)-0833, 2021). A site's number counts its element's sites in the structure's order.", "Spin–orbit coupling is left out, which can move the gradients at and beside Hf. In our tests it moved some heavy elements' by next to nothing, and Bi's in Bi₂Se₃ by over half."], "caution": "Some of these results are doubtful; see the notes after them.", "structure": {"cell": {"a": 3.289, "b": 11.049, "c": 11.644}, "sites": [["Hf", "4a", 0, 0, 0], ["Hf", "4c", 0, 0.4227, 0.25], ["Hf", "8f", 0, 0.2632, 0.6078], ["Pd", "4c", 0, 0.1117, 0.25], ["N", "8f", 0, 0.3664, 0.0595]], "relaxed_in": "r²SCAN", "starting_structure": "a calculated one from the Alexandria database"}, "values": {"sites": {"Hf1": {"Vzz_1e21_V_per_m2": 6.7, "asymmetry": 0.5, "isotope": "177Hf", "quadrupole_coupling_size_MHz": 546, "highest_NQR_line_MHz": 114}, "Hf2": {"Vzz_1e21_V_per_m2": -8.13, "asymmetry": 0.36, "isotope": "177Hf", "quadrupole_coupling_size_MHz": 663, "highest_NQR_line_MHz": 140}, "Hf3": {"Vzz_1e21_V_per_m2": -5.96, "asymmetry": 0.99, "isotope": "177Hf", "quadrupole_coupling_size_MHz": 486, "highest_NQR_line_MHz": 93.0}, "Pd": {"Vzz_1e21_V_per_m2": null}, "N": {"Vzz_1e21_V_per_m2": 0.34, "asymmetry": 0.85, "Vzz_axis": "along a", "isotope": "14N", "quadrupole_coupling_size_MHz": 0.17, "highest_NQR_line_MHz": 0.163}}}, "ground_state": {"method": "r²SCAN", "program": "dft", "energy_above_hull_meV_per_atom": 27, "magnetic_order": "none"}, "notes_on_the_results": {"notes": ["In 10²¹ V/m², Vzz comes out as +10.9 (asymmetry 0.75) at Pd. That isn't given as a value, since it's what is left of large parts that cancel, on which our codes have disagreed.", "At N, a coarser mesh of k-points changes the gradient by 5%.", "By Löwdin's projections, N's p orbital along the axis of Vzz holds 1.40 electrons, and the two across it 1.41 each on average. These counts move charge from anions to cations, so they compare only between sites with like neighbours, and to about 0.03 electron. In our tests an imbalance of under 0.2 electron followed the gradient poorly.", "At Hf1, Hf2 and Hf3, a coarser mesh of k-points may change the gradient by up to a quarter, or by 0.04 × 10²¹ V/m² where it is small.", "Where the asymmetry is near 1, Vzz's sign and axis say little."]}, "run_times": {"this_property": ["r²SCAN single point with electric field gradients, 2 runs (14 atoms): 12 s (450 k-points) and 56 s (882 k-points) on 16 vCPUs.", "r²SCAN single point (14 atoms, 450 k-points): 35 s on 16 vCPUs (Intel Xeon).", "Together these used 27 vCPU-minutes."]}}